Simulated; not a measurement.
{"material": "amorphous C₆₂H₂₁Si₁₇ at 2.788 g/cm³", "family": "covalent amorphous films", "design": {"base": "C", "second": "H", "second_percent": 21, "third": "Si", "third_percent": 17, "fourth": null, "fourth_percent": 0, "packing": 105}, "nominal_atomic_percent": {"C": 62.0, "H": 21.0, "Si": 17.0}, "method": "One cell of this glass, which learned potentials quenched from the melt and DFT then relaxed. One cell's values scatter about the glass's. Springs hindered gas molecules from forming while it was hot, and where there is Si they also hinder any O from bonding to C or H. The density is an input. So fast a quench leaves far more dangling bonds than a real film has, and the composition may really crystallise or unmix. VASP then calculated the cells in r²SCAN+rVV10 at one k-point, without spin. A cell counts as relaxed if no force is over 0.15 eV/Å. A learned potential proposes how the ions follow a strain or a field, and directions in which it slides are pinned. That can leave one cell's modulus a fifth too high. The moduli are Voigt's averages, an upper bound. Neighbours are counted within 0.4 Å of the sum of their covalent radii but not across four-membered rings, and their means are over the atoms other than hydrogen. The mean bond length averages each kind of bond's median, and leaves out bonds to hydrogen. The formation energy is from the elements' crystals and molecules, whose runs had their own cutoff and k-meshes, with no correction. The electrons' responses are plain r²SCAN's. The spectrum is of independent electrons on a finer mesh, with the empty bands raised by HSE06's shift. The index is at 633 nm, from ε∞ in a finite field, with that spectrum's dispersion. A defect's absorption can pull a cell's index below √ε∞.", "check_against_measurements": {"summary": "Against measurements on deposited films, at their measured densities, this method's mean error, and its root-mean-square error in a change, were: Young's modulus 15% high and 31% (9 cases, and 4 with no value); index 31% high and 76% (10 cases, and 7 with no value); dielectric constant κ 4% low and 23% (13 cases, and 1 with no value). Over amorphous materials of all sorts, they were 1% high and 2% for 50 bond lengths, and 1% high and 13% for 53 coordination numbers. The index did no better than predicting no change. No formation energy or thermal conductivity was compared.", "properties": {"Young's modulus": {"bar": "missed, with an error in a change of 31%, against a bar of 22% and 143% for predicting no change", "least_change_taken_as_resolved": "37%"}, "dielectric constant κ": {"bar": "missed, with an error in a change of 23%, against a bar of 15% and 40% for predicting no change", "least_change_taken_as_resolved": "27%"}, "mean bond length": {"bar": "missed, with an error in a change of 2.7% among films, against a bar of 2% and 22% for predicting no change", "least_change_taken_as_resolved": "4%"}, "mean coordination number": {"bar": "missed, with an error in a change of 13% (15% among films), against a bar of 10% and 69% for predicting no change", "least_change_taken_as_resolved": "17%"}}, "failed": {"refractive index": "an error in a change of 76%, against a bar of 3.5% and 18% for predicting no change"}}, "atoms_in_the_cell": {"C": 72, "H": 24, "Si": 20}, "density_g_per_cm3": 2.788, "youngs_modulus_gpa": 316.541, "mean_coordination": 3.957, "mean_bond_length_angstrom": 1.732, "formation_energy_ev_per_atom": 0.415, "pressure_gpa": 10.665, "bulk_modulus_gpa": 197.189, "shear_modulus_gpa": 128.419, "failures": [], "structure_from_the_learned_potential": {"cubic_cell_side_angstrom": 9.525, "positions_angstrom": {"C": [[7.975, 2.898, 7.18], [3.849, 9.203, 1.646], [7.565, 1.489, 7.755], [4.996, 4.745, 1.217], [7.541, 0.813, 4.325], [3.853, 1.992, 2.328], [5.03, 3.274, 8.647], [2.412, 9.266, 1.797], [2.839, 4.949, 7.87], [4.777, 7.884, 5.493], [5.377, 1.838, 8.887], [3.999, 1.508, 9.356], [6.735, 9.038, 4.516], [3.851, 2.437, 0.974], [4.6, 0.752, 2.133], [3.57, 8.842, 7.258], [1.957, 6.164, 7.422], [8.155, 2.014, 2.07], [8.438, 2.67, 5.718], [6.492, 5.545, 5.39], [2.746, 6.542, 6.068], [8.499, 7.957, 2.17], [2.808, 5.947, 1.178], [1.325, 8.951, 8.494], [8.967, 3.279, 1.701], [6.627, 9.289, 1.558], [4.431, 2.905, 3.348], [8.206, 0.445, 6.841], [5.124, 6.407, 5.186], [6.653, 2.04, 4.083], [0.35, 5.853, 1.235], [0.391, 0.612, 5.068], [8.51, 3.703, 0.321], [5.39, 5.616, 8.265], [5.878, 8.18, 1.057], [3.777, 4.156, 5.355], [3.453, 3.978, 3.849], [7.358, 5.594, 6.731], [0.281, 7.54, 4.836], [4.984, 3.208, 5.601], [1.548, 6.776, 1.114], [6.106, 1.092, 7.842], [6.59, 6.474, 7.737], [5.162, 5.993, 0.266], [5.957, 0.892, 2.018], [4.028, 5.619, 5.96], [4.507, 0.72, 4.791], [0.386, 0.524, 3.541], [6.295, 3.945, 5.694], [2.455, 8.751, 5.101], [7.323, 3.186, 4.833], [2.451, 0.223, 7.692], [7.357, 6.809, 9.017], [6.383, 6.865, 0.649], [2.874, 1.083, 8.805], [3.04, 0.617, 4.779], [3.877, 6.882, 0.476], [5.111, 2.102, 4.485], [4.177, 5.447, 7.436], [4.786, 6.562, 3.649], [0.904, 8.736, 5.569], [6.07, 4.245, 8.29], [6.94, 4.061, 7.079], [4.306, 3.69, 0.423], [8.547, 1.108, 5.492], [4.485, 8.12, 1.091], [8.51, 0.808, 2.978], [5.327, 9.085, 5.016], [6.696, 2.128, 2.476], [3.362, 7.968, 6.015], [1.826, 7.893, 2.141], [7.954, 9.18, 2.074]], "H": [[4.372, 9.508, 6.987], [7.413, 9.247, 6.648], [7.896, 7.763, 8.966], [3.991, 8.275, 8.091], [6.627, 8.535, 3.566], [8.136, 1.546, 1.077], [7.291, 8.321, 5.115], [6.024, 1.805, 0.238], [4.273, 3.246, 7.87], [0.615, 1.978, 8.164], [6.731, 4.337, 9.137], [7.568, 3.22, 0.126], [2.594, 7.449, 2.77], [6.25, 7.39, 7.244], [7.967, 1.386, 8.769], [0.827, 4.906, 0.848], [4.329, 7.539, 3.501], [8.756, 7.364, 5.06], [6.1, 0.036, 8.127], [2.463, 8.172, 4.182], [8.985, 7.369, 7.279], [5.756, 6.744, 3.162], [4.856, 2.678, 6.528], [5.668, 1.143, 6.852]], "Si": [[0.394, 8.226, 3.165], [1.966, 1.365, 6.135], [2.126, 7.331, 8.935], [9.471, 3.344, 8.212], [8.703, 5.536, 9.358], [7.396, 4.903, 3.865], [2.131, 1.109, 3.097], [1.494, 0.653, 0.391], [1.223, 2.778, 1.336], [5.934, 3.814, 2.469], [9.473, 5.612, 7.16], [0.067, 8.758, 7.238], [1.716, 3.411, 3.565], [1.318, 6.017, 4.831], [9.514, 4.767, 2.818], [2.58, 4.369, 0.102], [2.429, 3.56, 6.566], [7.625, 6.423, 2.044], [0.452, 3.86, 5.505], [3.8, 5.36, 2.646]]}}, "structure_relaxed_by_dft": {"cubic_cell_side_angstrom": 9.525, "positions_angstrom": {"C": [[7.934, 2.889, 7.175], [3.85, 9.197, 1.655], [7.548, 1.481, 7.765], [4.983, 4.736, 1.184], [7.55, 0.802, 4.33], [3.91, 2.014, 2.29], [4.978, 3.288, 8.604], [2.408, 9.274, 1.824], [2.797, 5.012, 7.847], [4.8, 7.876, 5.53], [5.354, 1.859, 8.868], [3.988, 1.516, 9.343], [6.753, 9.028, 4.539], [3.825, 2.443, 0.961], [4.606, 0.749, 2.108], [3.522, 8.816, 7.273], [1.926, 6.175, 7.364], [8.173, 2.001, 2.072], [8.411, 2.656, 5.726], [6.499, 5.54, 5.361], [2.76, 6.532, 6.034], [8.509, 7.945, 2.245], [2.773, 5.96, 1.186], [1.313, 8.984, 8.535], [8.961, 3.301, 1.726], [6.639, 9.261, 1.549], [4.462, 2.914, 3.327], [8.202, 0.448, 6.856], [5.139, 6.401, 5.166], [6.657, 2.026, 4.071], [0.284, 5.92, 1.274], [0.4, 0.622, 5.104], [8.493, 3.731, 0.326], [5.389, 5.621, 8.255], [5.881, 8.153, 1.061], [3.796, 4.152, 5.347], [3.485, 3.981, 3.84], [7.36, 5.588, 6.724], [0.278, 7.546, 4.919], [4.997, 3.196, 5.587], [1.524, 6.816, 1.115], [6.092, 1.069, 7.852], [6.585, 6.481, 7.728], [5.16, 5.984, 0.254], [5.974, 0.867, 2.002], [4.038, 5.611, 5.933], [4.52, 0.713, 4.788], [0.383, 0.504, 3.58], [6.298, 3.947, 5.682], [2.462, 8.739, 5.117], [7.322, 3.192, 4.815], [2.42, 0.234, 7.688], [7.356, 6.818, 9.003], [6.398, 6.832, 0.656], [2.859, 1.108, 8.787], [3.048, 0.607, 4.81], [3.863, 6.873, 0.472], [5.123, 2.107, 4.473], [4.166, 5.519, 7.418], [4.833, 6.569, 3.632], [0.92, 8.751, 5.617], [6.036, 4.254, 8.266], [6.925, 4.063, 7.065], [4.243, 3.709, 0.378], [8.545, 1.11, 5.511], [4.488, 8.107, 1.096], [8.521, 0.799, 2.99], [5.329, 9.09, 5.019], [6.715, 2.099, 2.463], [3.362, 7.95, 6.021], [1.833, 7.901, 2.163], [7.97, 9.16, 2.1]], "H": [[4.368, 9.453, 7.063], [7.424, 9.227, 6.67], [7.868, 7.786, 8.956], [3.888, 8.22, 8.121], [6.689, 8.468, 3.614], [8.18, 1.537, 1.077], [7.295, 8.347, 5.197], [6.009, 1.871, 0.217], [4.226, 3.27, 7.824], [0.7, 2.056, 7.96], [6.679, 4.315, 9.126], [7.563, 3.219, 0.13], [2.611, 7.433, 2.761], [6.222, 7.394, 7.234], [7.949, 1.391, 8.787], [0.701, 4.934, 0.947], [4.37, 7.545, 3.483], [8.746, 7.365, 5.126], [6.084, 0.02, 8.177], [2.452, 8.175, 4.19], [8.955, 7.429, 7.338], [5.801, 6.709, 3.141], [4.875, 2.658, 6.511], [5.661, 1.086, 6.853]], "Si": [[0.408, 8.215, 3.238], [1.978, 1.382, 6.148], [2.124, 7.342, 8.916], [9.46, 3.345, 8.171], [8.715, 5.547, 9.294], [7.423, 4.881, 3.826], [2.112, 1.088, 3.17], [1.535, 0.682, 0.431], [1.205, 2.843, 1.32], [5.942, 3.79, 2.424], [9.477, 5.583, 7.113], [0.07, 8.778, 7.269], [1.78, 3.363, 3.551], [1.277, 5.99, 4.811], [0.094, 4.782, 2.932], [2.556, 4.418, 0.062], [2.425, 3.572, 6.524], [7.749, 6.368, 1.952], [0.426, 3.822, 5.451], [3.812, 5.371, 2.639]]}}, "run_times": ["melt and quenches on learned NEPs in LAMMPS, and an anneal on PET-MAD-S 1.6, 6 runs (113 to 116 atoms): 5,766 to 6,343 s each on 4 vCPUs (AMD EPYC).", "r²SCAN+rVV10 relaxation in VASP, 5 runs (113 to 116 atoms): 268 to 409 s each on 16 vCPUs (AMD EPYC, Intel Xeon).", "r²SCAN response to a field in VASP, with no result, 2 runs: 2,161 to 3,716 s each on 16 vCPUs (AMD EPYC, Intel Xeon).", "r²SCAN+rVV10 elastic constants in VASP, 5 runs (113 to 116 atoms): 430 to 692 s each on 16 vCPUs (AMD EPYC, Intel Xeon).", "HSE06 levels in VASP, 3 runs (113 to 116 atoms): 42 to 98 s each on 16 vCPUs (AMD EPYC, Intel Xeon).", "r²SCAN optical spectrum in VASP, 3 runs (113 to 116 atoms): 283 to 365 s each on 16 vCPUs (AMD EPYC).", "r²SCAN response to a field in VASP (116 atoms): 727 s on 16 vCPUs (Intel Xeon).", "r²SCAN+rVV10 force constants in VASP (116 atoms): 346 s on 16 vCPUs (Intel Xeon)."]}